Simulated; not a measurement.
{"material": "amorphous Ge₁₇Ag₁₀S₇₃", "nominal_atomic_percent": {"Ag": 10.0, "Ge": 17.0, "S": 73.0}, "how_its_cells_were_made": "The learned potential PET-MAD-S 1.6 cooled 6 melts of about 100 atoms (starting temperature 1100 to 1600 K) at 12 to 17 K/ps, under 1 GPa and with its pressure corrected to DFT's, to 45% of their starting temperature, and then to 300 K in a few ps. VASP, in r²SCAN+rVV10 without spin, then relaxed each glass's atoms and volume at 0 K. The melts were cooled under a load, which was chosen to bring six trial glasses near their measured densities. So fast a quench leaves more disorder than a real glass has, and the composition may really crystallise or unmix.", "cell": "Number 4 of 6. One cell's values scatter about the glass's.", "atoms_in_the_cell": {"Ag": 10, "Ge": 17, "S": 73}, "structure": {"method": "A learned potential's quench, last relaxed in r²SCAN+rVV10 by our DFT code.", "cubic_cell_side_angstrom": 13.413, "positions_angstrom": {"Ag": [[11.05, 8.29, 2.83], [11.24, 10.56, 6.71], [10.3, 6.52, 5.43], [8.9, 11.62, 2.05], [8.07, 8.25, 9.0], [13.27, 12.66, 3.98], [6.38, 2.49, 10.38], [11.12, 13.37, 1.58], [8.82, 6.24, 12.72], [6.03, 4.89, 6.61]], "Ge": [[5.72, 8.58, 11.2], [13.3, 5.34, 8.69], [2.62, 10.41, 5.38], [4.39, 1.79, 4.7], [5.45, 1.82, 12.67], [13.37, 4.98, 1.86], [11.34, 0.66, 6.41], [0.75, 4.14, 11.85], [3.43, 5.03, 3.99], [0.73, 11.71, 0.85], [12.04, 9.07, 12.94], [8.8, 0.08, 12.56], [1.29, 7.46, 11.02], [10.52, 3.49, 4.1], [9.91, 5.12, 9.38], [5.1, 12.02, 5.96], [9.53, 1.79, 9.46]], "S": [[8.58, 9.76, 5.2], [7.2, 8.58, 12.93], [9.72, 6.99, 10.48], [7.91, 11.67, 13.29], [2.91, 1.94, 11.03], [0.64, 8.12, 13.02], [5.03, 3.45, 8.58], [1.29, 9.19, 6.82], [6.12, 0.47, 5.19], [8.61, 2.7, 7.62], [7.09, 4.66, 11.9], [3.38, 0.74, 3.01], [3.0, 2.02, 6.46], [11.81, 8.56, 5.22], [10.92, 0.36, 12.55], [5.9, 7.13, 9.63], [7.99, 0.46, 10.41], [12.84, 12.47, 6.37], [0.47, 13.04, 11.08], [8.7, 9.27, 3.23], [12.52, 4.77, 13.22], [1.62, 4.69, 7.38], [9.51, 0.09, 5.13], [7.99, 4.52, 8.37], [10.49, 12.29, 3.79], [1.52, 11.57, 12.19], [1.19, 6.75, 2.55], [3.18, 5.99, 7.28], [8.13, 5.72, 1.63], [13.12, 7.38, 9.49], [9.72, 10.1, 8.63], [2.78, 8.97, 10.35], [1.23, 3.2, 2.29], [4.3, 1.62, 7.99], [6.37, 7.25, 5.73], [5.07, 13.29, 2.08], [10.11, 2.34, 2.17], [2.4, 5.56, 11.37], [4.68, 3.53, 0.55], [0.25, 7.77, 5.8], [6.11, 9.95, 8.34], [3.76, 8.9, 12.2], [3.26, 6.79, 5.37], [4.5, 13.36, 0.13], [10.48, 7.87, 0.44], [6.78, 11.66, 7.41], [2.39, 10.6, 1.93], [5.34, 5.08, 12.68], [5.34, 3.83, 4.26], [1.84, 0.36, 9.87], [1.69, 2.25, 12.6], [11.34, 5.12, 7.63], [12.23, 10.57, 1.2], [7.77, 1.93, 0.24], [6.28, 6.28, 1.69], [6.09, 8.37, 1.19], [1.63, 3.67, 4.25], [10.05, 3.44, 10.86], [10.16, 10.83, 10.45], [3.09, 6.17, 2.06], [0.28, 0.21, 1.78], [12.13, 2.48, 5.34], [11.22, 0.6, 8.66], [8.2, 7.93, 6.21], [11.62, 5.3, 3.22], [12.05, 10.18, 10.96], [6.03, 10.67, 10.29], [3.03, 12.13, 6.78], [8.83, 4.53, 4.9], [8.16, 1.58, 2.25], [13.21, 3.52, 9.97], [4.74, 10.27, 4.62], [1.25, 10.26, 3.62]]}}, "density": {"method": "The volume that VASP's r²SCAN+rVV10 gave after the learned potential's quench.", "known_error": "It was about 4% under the measured density in 32 chalcogenide glasses and films.", "g_per_cm3": 3.2}, "thermal_conductivity": {"method": "Calculated by the harmonic theory of Allen and Feldman, in r²SCAN+rVV10 without spin, by our plane-wave PAW DFT code. That relaxed the cell's atoms again at its volume, to 0.003 eV/Å, and found its force constants by perturbation theory, at 420 eV and Γ. They were interpolated to 4×4×4 wavevectors. The long-ranged forces of the Born charges are left out in this cell, where the filled and empty levels at that k-point, which may be a defect's, lie within 0.5 eV, and the levels there are smeared by 0.05 eV. A mode's diffusivity sums its couplings to the others by the heat flux, and we gave that sum's delta function a Gaussian's standard deviation of 0.57 meV, which is four spacings of the lower half of the modes. The modes have Bose–Einstein statistics, and the structure is frozen at every temperature. Anharmonicity, the long free paths of sound waves, any electrons' heat and a film's interfaces are left out.", "known_error": "It usually reads low, and it failed its check on changes. For about 35 chalcogenide glasses and films at room temperature, it gave a median of about 0.75 of the measured value, and 0.6 to 1.15 for eight in ten. Most bulk selenides read about 0.7, as did Ge₂Sb₂Te₅, the best-measured film, while one laboratory's films and two Te-rich glasses mostly read high. It followed the changes among bulk Ge–Ga–Se glasses, but among like tellurides it did worse than assuming none. Other temperatures are unchecked, and many such glasses soften or crystallise below 600 K.", "at_300_k_w_per_m_k": 0.208, "along_x_y_and_z_at_300_k_w_per_m_k": [0.198, 0.194, 0.233], "by_temperature_w_per_m_k": {"100 K": 0.178, "150 K": 0.195, "200 K": 0.202, "250 K": 0.206, "300 K": 0.208, "400 K": 0.211, "500 K": 0.212, "600 K": 0.213}}, "run_times": ["r²SCAN+rVV10 relaxation, perturbation theory and Allen–Feldman sums in our DFT code (100 atoms): 674 s on 16 vCPUs (AMD EPYC)."]}